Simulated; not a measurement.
{"formula": "Ca5MgAg4", "space_group": "P4/mmm", "property": "optical response and colour of a metal", "method": {"name": "r²SCAN", "program": "dft", "known_error": "In our tests on 21 metals, its reflectance near 633 nm missed the measured one by 4 percentage points in the median, but by 19 to 28 in copper, TiN and AuAl₂, and in an earlier test by 38 in VN."}, "notes": ["The spectrum is that of independent particles, without local fields or spin–orbit coupling. The free electrons' damping isn't calculated, but taken as 0.1 eV. The transitions between bands are smeared by 0.1 eV, and their lifetimes, which would smooth peaks and dips, are left out.", "A reflectance is a flat surface's at normal incidence, and the colour is that of its mirror reflection in daylight. They and ε are means over polarisations. The film is free-standing and has that mean ε, and the sunlight is AM1.5G. The sphere is far smaller than the wavelength, and a value for a range is a mean over photon energy.", "r²SCAN puts the filled d bands of Ag too high, so any transitions from them begin too low, in a true metal by some tenths of an eV.", "The lowest plasmon is taken as the first energy at which ε₁ rises through zero with an ε₂ under 2, or under 5 if that zero is sharp. The strongest peak of energy loss can lie far higher."], "values": {"unscreened_plasma_energy_of_free_electrons_eV": 5.54, "least_unscreened_plasma_energy_over_polarisations_eV": 5.0, "polarisation_of_plasmon_and_onset": "across c", "lowest_plasmon_eV": 7.2, "interband_onset_eV": null, "reflectance_percent": {"450 nm": 58, "550 nm": 59, "633 nm": 68, "650 nm": 68}, "permittivity_at_633_nm": {"ε1": -8.2, "ε2": 7.1}, "interband_ε2": {"0.5 eV": 30, "0.75 eV": 8.2, "1 eV": 4.6, "1.25 eV": 4.4, "1.5 eV": 5.7, "2 eV": 6.4, "3 eV": 3.6, "5 eV": 2.7}, "plasmonic_quality_−ε1/ε2_at_633_nm": 1.1, "colour_CIELAB": {"L*": 82, "a*": 6, "b*": 2, "C*": 6}, "sunlight_absorbed_by_an_opaque_piece_percent": 28, "daylight_through_a_10_nm_film_percent": 50, "width_of_hyperbolic_range_eV": 0.0, "absorption_of_a_small_sphere_in_water_um2_per_um3": {"400 to 700 nm": 45, "700 to 1350 nm": 6.7}, "mean_interband_ε2_from_800_to_2500_nm": 7.9}, "structure": {"cell": {"a": 3.688, "c": 19.289}, "sites": [["Ca", "1a", 0, 0, 0], ["Ca", "2g", 0, 0, 0.1911], ["Ca", "2g", 0, 0, 0.3812], ["Mg", "1d", 0.5, 0.5, 0.5], ["Ag", "2h", 0.5, 0.5, 0.0957], ["Ag", "2h", 0.5, 0.5, 0.2877]], "relaxed_in": "r²SCAN", "starting_structure": "a calculated one from the Alexandria database"}, "ground_state": {"method": "r²SCAN", "program": "dft", "energy_above_hull_meV_per_atom": 41, "magnetic_order": "none"}, "notes_on_the_results": {"notes": ["The free electrons' plasma energy is 5.54 eV (5.8 across c and 5.0 along c). The plasmon is given for light polarised across c, where the crystal conducts best. That polarisation's ε₁ first rises through zero at 4.15 eV, but with an ε₂ of 3.1 that is too damped to count as a plasmon. With such a loss a zero counts only if its width is under a fifth of its energy, and this one's width is 3.02 eV. The lowest zero that is sharp, or has little loss, is the plasmon at 7.20 eV. By axis, the lowest plasmons are: 7.20 eV (a zero at 4.15 eV is too damped) across c and 7.24 eV (a zero at 4.09 eV is too damped) along c.", "Up to 8 eV, the mean ε₂ of the transitions between bands has local peaks of 8.9 at 1.8 eV, 3.9 at 4.5 eV and 3.6 at 6.0 eV. For light polarised across c, the ε₂ of the transitions between bands is already over 1 at 0.3 eV, the lowest energy that is looked at, so no onset is given. A clear window, in which it stays under 1 just above the plasmon, is looked for only where the plasmon lies under 5 eV.", "Between 0.5 and 5 eV, a small sphere of it in water absorbs with its most prominent peak at 3.32 eV, where its cross-section for each volume is 104 μm² per μm³ and ε is −2.6 + 3.1i for the polarisation that absorbs most. The sphere's plasmon needs ε₁ near −3.5 and a small ε₂.", "From 5.23 eV to 5.52 eV, ε₁ is negative for one polarisation and positive for another, and that is the widest of several such stretches. But to count as hyperbolic it has to be larger in size than ε₂ in both, and no such range is 0.05 eV wide. Within that stretch it comes nearest at 5.40 eV, where ε is 0.21 + 2.7i across c and −0.18 + 3.0i along c."]}, "run_times": {"this_property": ["r²SCAN single point with independent-particle optics (10 atoms, 288 k-points, 169 bands, k·p interpolation between the k-points): 2.3 min on 4 vCPUs (AMD EPYC)."]}}